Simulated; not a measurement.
{"formula": "CuPtSbSe3", "space_group": "P2_12_12_1", "property": "Bader charges", "method": {"name": "r²SCAN, with Bader's analysis of the density", "program": "our DFT code", "known_error": "In our tests on over 100 crystals, our DFT code's and VASP's mean charges of an element differed by 0.01 e in the median, and by about 0.3 e at most, in perchlorates, where our DFT code's match a calculation with all the electrons."}, "notes": ["Sites are numbered by element in the order of the structure's list, and are given only where an element's atoms differ by 0.05 e or more.", "A Bader charge is not an oxidation state: in a salt it's usually smaller, and in an alloy it also counts how the atoms share the space.", "Our own script averages the atoms' charges, and gives any maximum of the density on a bond between two like atoms of a non-metal or metalloid to those atoms.", "The values leave out spin–orbit coupling.", "The remaining notes are on the crystal's structure and ground state.", "r²SCAN puts Cu's and Ag's filled d levels too high, so such a compound's gap is typically 0.6 to 1.1 eV too narrow, and can close."], "caution": "The crystal's structure or ground state is in some doubt; see the notes after the results.", "values": {"mean_charges_e": {"Cu": 0.43, "Pt": -0.06, "Sb": 0.94, "Se": -0.43}, "charges_of_unlike_sites_e": {"Se1": -0.51, "Se2": -0.48, "Se3": -0.31}, "mean_basin_volumes_Å3": {"Cu": 14.5, "Pt": 21.5, "Sb": 24.1, "Se": 24.7}}, "structure": {"cell": {"a": 5.078, "b": 7.986, "c": 13.235}, "sites": [["Cu", "4a", 0.033, 0.1142, 0.4435], ["Pt", "4a", 0.0165, 0.6403, 0.7471], ["Sb", "4a", 0.0917, 0.1287, 0.1406], ["Se", "4a", 0.2369, 0.1392, 0.9146], ["Se", "4a", 0.2447, 0.6295, 0.9119], ["Se", "4a", 0.2523, 0.6165, 0.2013]], "relaxed_in": "r²SCAN", "starting_structure": "a calculated one from the Open Quantum Materials Database"}, "ground_state": {"method": "r²SCAN", "program": "our DFT code", "energy_above_hull_meV_per_atom": 20, "magnetic_order": "none"}, "notes_on_the_results": {"notes": ["The remaining notes are on the crystal's structure and ground state.", "The ground state's band edges weren't searched for again with spin–orbit coupling, so its gap with that may be too wide."]}, "run_times": {"this_property": ["Our DFT code, r²SCAN single point with Bader charges (24 atoms, 80 k-points): 46 s on 16 vCPUs (AMD EPYC)."]}}